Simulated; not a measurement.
{"formula": "VNiGe", "space_group": "P6_3/mmc", "property": "magnetic ordering temperature, exchange couplings and magnons", "method": {"name": "r²SCAN linear response, with a classical Monte Carlo", "program": "The DFT code and UppASD 6.0.2"}, "notes": ["These values belong to the calculated collinear order, which may well not be the real one, and another order would have others.", "The spins are turned slightly, with all the electrons free to relax, and the energy is mapped on E = −Σ J e·e over pairs of unit vectors, so a positive J favours parallel spins.", "The Curie–Weiss temperature is much rougher than an ordering temperature, and can have the wrong sign where couplings compete.", "A coupling's neighbours are the number of such pairs that an atom of its first site has, on average.", "The remaining notes are on the crystal's structure and ground state.", "r²SCAN can give a metal moments that are too large, or that the real one lacks, and can choose the wrong order.", "r²SCAN's large moments on V made several metals' volumes over 5% too large in our tests."], "caution": "Some of these results are doubtful; see the notes after them.", "values": {"neel_temperature_K": 332, "mean_field_temperature_K": 849, "curie_weiss_temperature_K": -453, "model_keeps_the_order": true, "magnon_bandwidth_meV": 274, "fastest_magnon_speed_km_per_s": 92, "mean_spins_with_what_they_induce_μB": {"V": 2.04}, "chief_couplings": [{"pair": "V–V", "distance_Å": 2.65, "neighbours": 2, "spins": "opposed", "J_meV": -84.9}, {"pair": "V–V", "distance_Å": 4.1, "neighbours": 2, "spins": "parallel", "J_meV": 9.5}, {"pair": "V–V", "distance_Å": 4.1, "neighbours": 4, "spins": "opposed", "J_meV": 3.2}, {"pair": "V–V", "distance_Å": 4.88, "neighbours": 4, "spins": "opposed", "J_meV": 4.9}, {"pair": "V–V", "distance_Å": 4.88, "neighbours": 8, "spins": "parallel", "J_meV": 1.6}, {"pair": "V–V", "distance_Å": 5.3, "neighbours": 2, "spins": "parallel", "J_meV": 18.3}, {"pair": "V–V", "distance_Å": 6.7, "neighbours": 4, "spins": "parallel", "J_meV": -3.4}, {"pair": "V–V", "distance_Å": 6.7, "neighbours": 8, "spins": "opposed", "J_meV": -1.4}, {"pair": "V–V", "distance_Å": 7.58, "neighbours": 12, "spins": "33% opposed", "J_meV": -1.4}]}, "structure": {"cell": {"a": 4.097, "c": 5.304}, "sites": [["V", "2a", 0, 0, 0], ["Ni", "2c", "1/3", "2/3", 0.25], ["Ge", "2d", "1/3", "2/3", 0.75]], "relaxed_in": "r²SCAN", "starting_structure": "a calculated one from the Alexandria database"}, "ground_state": {"method": "r²SCAN", "program": "dft", "energy_above_hull_meV_per_atom": 36, "magnetic_order": "antiferromagnetic"}, "notes_on_the_results": {"notes": ["In this calculation it is a metal.", "All of one atom's couplings add up to: V +211 meV. In such a sum each counts as positive where it favours this order. The model fades them out between 12 and 24 Å, and each sum is of the faded ones, though the chief couplings are given whole. Pairs that the crystal's symmetry relates have different couplings in this order, which no Heisenberg model on a rigid lattice would give. One cause may be that the order strains the cell, so that the pairs' lengths differ from those listed by up to 0.02 Å. The couplings are therefore averaged, and then add up to: V +219 meV. In the model, parallel spins lie 168 meV per spin above this order, with the structure held.", "In the model this order is stable against every small turn, so no spiral, canting or other order lies lower. That is for the averaged couplings. With those that were calculated, a small turn lowers this order's energy. But the DFT code, with all the couplings that its k-mesh gives and none faded out, warned that the order is unstable. So it is doubtful that the order holds, though the model keeps it.", "The magnons are from linear spin-wave theory without anisotropy. The long waves' speed in the slowest direction couldn't be settled. The higher magnons would be broadened by the electrons' spin flips.", "The response is on a k-mesh of 576 points, with a smearing of 0.1 eV.", "A metal's distant couplings converge slowly. In our test on 142 metals of up to 16 atoms, by the force theorem, a k-mesh 1.5 times as fine, with the couplings faded out by 36 Å, changed the mean-field temperature by a median 1%. It changed those stiffnesses and magnon speeds that we would give as values by a median 3%, and one in ten by over 14%, and it reversed the order's stability against small turns in 9 of the metals.", "The remaining notes are on the crystal's structure and ground state.", "The crystal's relaxation began in space group P6_3mc with 6 atoms in the primitive cell, and ended within 0.03 Å of the higher symmetry of space group P6_3/mmc.", "The crystal lies 36 meV per atom above another structure of this formula, one from the Materials Project in space group Pnma.", "In its magnetic order, a distortion strains the crystal by up to 0.3%, which is averaged out in the structure that is given."]}, "run_times": {"this_property": ["r²SCAN single point (12 atoms, 96 k-points, spin-polarised, light settings): 10 s on 4 vCPUs (AMD EPYC).", "r²SCAN single point with exchange couplings (12 atoms, 576 k-points, spin-polarised): 25 min on 16 vCPUs (Intel Xeon).", "UppASD, classical Heisenberg Monte Carlo temperature scan with the model's ground state and spin waves (4 spins and 3,012 couplings per cell, supercells of some thousands of spins): 6.3 min on 4 vCPUs (AMD EPYC).", "Together these used 7.1 vCPU-hours."]}}